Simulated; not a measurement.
{"formula": "ScVO4", "space_group": "I4_1/a", "property": "point defect", "of": {"defect": "interstitial V"}, "method": {"name": "HSE06 supercell at one k-point, with the atoms held where r²SCAN left them after a search in PBEsol, and corrected for its size", "program": "VASP 6.6.1, with our DFT code for the band gap and the permittivities, and pydefect 0.10.1 for the correction", "known_error": "This sort of defect wasn't checked systematically, but donors' levels deeper than 0.1 eV were 0.3 eV from measured ones on average, and anion vacancies' 0.5 eV."}, "notes": ["Charges from +5 to +1 were calculated, in a supercell of 96 atoms whose images lie 9.7 Å apart. There, at one mean-value k-point, away from Γ, VASP relaxed 26 defect structures with PBEsol, and then, with r²SCAN, the best at each charge that the defect held. A relaxation stops, often at its first step in the second functional, once it is predicted to gain under 4 meV more in the first or 8 meV in the second, and that gain is counted. One that runs out of steps may have up to 50 meV left. The size correction (after Kumagai and Oba) uses a static permittivity of 16 to 25 by axis.", "Only its likeliest places were calculated, so a lower one may have been missed. Only the nearest neighbours are listed, so longer bonds may be left out.", "The remaining notes are on the crystal's structure and ground state.", "In our tests on thirteen oxides of pentavalent V, the gap in r²SCAN was from 13% narrower than the measured one to 30% wider, and more often wider."], "caution": "Some of these results are doubtful; see the notes after them.", "values": {"host_band_gap_eV": 3.98, "stable_charges": [5, 3, 2, 1, 0], "further_charges_may_be_stable": true, "transition_levels": [{"charges": "+5/+3", "above_valence_band_eV": 1.54, "below_conduction_band_eV": 2.44}, {"charges": "+3/+2", "above_valence_band_eV": 2.19, "below_conduction_band_eV": 1.79}, {"charges": "+2/+1", "above_valence_band_eV": 2.26, "below_conduction_band_eV": 1.71}, {"charges": "+1/0", "above_valence_band_eV": null, "below_conduction_band_eV": null}]}, "structure": {"origin_choice": 2, "cell": {"a": 4.851, "c": 10.621}, "sites": [["Sc", "4a", 0, 0.25, 0.125], ["V", "4b", 0, 0.25, 0.625], ["O", "16f", 0.1617, 0.0111, 0.2928]], "relaxed_in": "r²SCAN", "starting_structure": "a calculated one from the Open Quantum Materials Database"}, "ground_state": {"method": "r²SCAN", "program": "our DFT code", "energy_above_hull_meV_per_atom": 24, "magnetic_order": "none"}, "notes_on_the_results": {"notes": ["VASP then ran HSE06 on five of the defect's structures and on the perfect cell, with the atoms held. Those are the states that were stable in r²SCAN or might become so, and the hybrid hasn't tested any other charge. The valence-band top is the perfect cell's highest level, moved by r²SCAN's step from its k-point to the true top, and the gap of 4.0 eV is HSE06's by our DFT code.", "As the Fermi level rises through the gap, the defect's charge goes from +5 to +3, then +2, then +1, then 0. (+5/+3) lies 1.54 eV above the valence-band top and 2.44 eV below the conduction-band bottom. It takes more than one electron at once (negative U), and there the charge +4 lies 0.20 eV higher. (+3/+2) lies 2.19 eV above the valence-band top and 1.79 eV below the conduction-band bottom. (+2/+1) lies 2.26 eV above the valence-band top and 1.71 eV below the conduction-band bottom. (+1/0) isn't settled: at a charge of 0, a further electron may well be held like the one before it, but this method can't show by how much. It isn't known whether the defect can turn negative.", "Counting from the valence-band top, the study from r²SCAN's energies, in the same gap, has (+5/+3) at 1.75 eV; (+3/+2) at 2.24 eV; (+2/+1) at 2.62 eV; (+1/0) not settled.", "At a charge of +3, with two unpaired electrons and 88% of the atoms' spin on two V, it has 6 O at 1.80 to 2.03 Å. At a charge of +2, with one unpaired electron and 75% of the atoms' spin on two V, it has 6 O at 1.86 to 2.01 Å. At a charge of +1, with two unpaired electrons and 91% of the atoms' spin on four V, it has 6 O at 1.86 to 2.00 Å. At a charge of +5, it has 4 O at 1.69 to 1.94 Å, and one V atom has moved 1.6 Å away from it.", "At a charge of +1, HSE06 leaves a force of 2.1 eV/Å, net of any in the perfect cell, on an atom, so that state might gain up to some tenths of an eV by relaxing.", "Where V has a partly filled d or f shell, its levels are less sure, since its structures and spins are r²SCAN's, and a hybrid too can misplace such a shell. At a charge of +5 the correction for the cell's size is 2.0 eV. It takes the charge as a point, and hasn't been tested here at so high a charge, so what rests on that state is less sure than usual.", "The charge +2 is stable by only 0.03 eV, which is within this method's error, so it may not be stable at all. In such a compound of V, HSE06's gap may be too wide as well as too narrow, and the levels' depths err with it.", "The remaining notes are on the crystal's structure and ground state.", "The crystal lies 24 meV per atom above another structure of this formula, a measured one (COD 4501809) in space group I4_1/amd."]}, "run_times": {"this_property": ["Our DFT code, r²SCAN single point (12 atoms, 75 k-points): 4 s on 4 vCPUs (AMD EPYC).", "Our DFT code, HSE06 single point with band energies (12 atoms, 75 k-points, bands at 1 k-point): 24 s on 16 vCPUs (AMD EPYC).", "Our DFT code, r²SCAN single point with band energies (12 atoms, 147 k-points, bands at 4 k-points): 6 s on 4 vCPUs (AMD EPYC).", "Our DFT code, r²SCAN DFPT Γ-point phonons, permittivity and Born charges with their ground state (12 atoms, 128 k-points, further k-points of its own for the field's response): 15 s on 16 vCPUs (AMD EPYC).", "pydefect, finite-size charge corrections, 40 runs: 2 to 4 s each on 4 vCPUs, summing to 1.9 min.", "Its runs, timed or not, include those on the perfect crystal, and the semilocal search for the defect's structures."]}}